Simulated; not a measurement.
{"material": "amorphous Y₇₂Al₁₅Hf₁₃ oxide", "nominal_atomic_percent": {"Al": 5.85, "Hf": 5.07, "O": 61.01, "Y": 28.07}, "how_its_cells_were_made": "The learned potential PET-MAD-S 1.6 cooled 6 melts of about 100 atoms (starting temperature 3600 to 4200 K) at 78 to 270 K/ps, with its pressure corrected to DFT's, to 45% of their starting temperature, and then to 300 K in a few ps. VASP, in r²SCAN+rVV10 without spin, then relaxed each glass's atoms and volume at 0 K. Springs kept the hot anions from pairing. So fast a quench leaves more disorder than a real glass has, and the composition may really crystallise or unmix.", "cells": 6, "density": {"method": "The volume that VASP's r²SCAN+rVV10 gave after the learned potential's quench.", "known_error": "It was 4% from the measured density (root mean square) in 45 oxide glasses and dense films.", "g_per_cm3": 5.6}, "thermal_conductivity": {"method": "Calculated by the harmonic theory of Allen and Feldman, in r²SCAN+rVV10 without spin, by our plane-wave PAW DFT code. That relaxed each cell's atoms again at its volume, to 0.003 eV/Å, and found its force constants by perturbation theory, at 500 eV and Γ. They were interpolated to 4×4×4 wavevectors, with the long-ranged forces of the Born charges. A mode's diffusivity sums its couplings to the others by the heat flux, and we gave that sum's delta function a Gaussian's standard deviation of 1.1 meV, which is four spacings of the lower half of the modes. The modes have Bose–Einstein statistics, and the structure is frozen at every temperature. Anharmonicity, the long free paths of sound waves, any electrons' heat and a film's interfaces are left out.", "known_error": "It usually reads low, and it failed its check on films. For about 55 bulk oxide glasses at room temperature, it gave a median 0.8 of the measured value, and 0.65 to 1.1 for eight in ten. About a quarter of those were measured as diffusivities, which we multiplied by our own heat capacities. For 19 oxide and nitride films the median was 0.8 too, but that range was 0.5 to 1.6, and it predicted the changes between one laboratory's films no better than assuming none. In–Zn and In–Ga–Zn oxides read 0.45 to 0.75, and no oxide of Hf or Zr could be checked. Other temperatures are nearly unchecked, and the cold values can be much lower still, as Si₃N₄'s was at 100 K.", "numerical_tests": "In tests on three to fourteen oxide cells each, other k-points, a higher cutoff or HSE06 moved the value at 300 K by under 2%. Twice the atoms moved Al₂O₃'s by 2%, and SiO₂'s by −1 ± 8%. VASP's force constants, with our own sum, agreed within 3% in two cells.", "cautions": ["Some of these results are doubtful; see the notes after them."], "at_300_k_w_per_m_k": 0.901, "its_standard_error_over_the_cells": 0.009, "by_cell_at_300_k_w_per_m_k": {"1": 0.913, "2": 0.899, "3": 0.885, "4": 0.884, "5": 0.888, "6": 0.938}, "thermal_diffusivity_at_300_k_mm2_per_s": 0.376, "by_temperature_w_per_m_k": {"100 K": 0.462, "150 K": 0.641, "200 K": 0.763, "250 K": 0.845, "300 K": 0.901, "400 K": 0.968, "500 K": 1.0, "600 K": 1.03}, "notes_on_the_results": {"cautions": ["In cell 5, the Bragg reflections are near or over our limit for a glass, so there may be some crystalline order.", "In cells 1 and 5, some interpolated modes away from Γ are imaginary, and are left out."]}}, "minimum_thermal_conductivity": {"method": "Cahill and Pohl's formula, for comparison, with the speeds of sound from Voigt's averages of VASP's r²SCAN+rVV10 elastic constants. For those a learned potential proposed how the ions follow a strain.", "known_error": "For about 75 oxides and nitrides, the value at 300 K was a median 1.0 times the measured one, and 0.7 to 1.6 for eight in ten. Such cells' Young's moduli average about a fifth under the measured ones, so the speeds are probably a tenth low.", "longitudinal_and_transverse_speeds_km_per_s": [5.56, 2.94], "at_300_k_w_per_m_k": 0.99, "at_high_temperature_w_per_m_k": 1.1}, "thermodynamics": {"method": "Our harmonic sums over the same r²SCAN+rVV10 modes of our DFT code, at constant volume.", "known_error": "They weren't checked against measurements. They leave out anharmonicity, expansion, the glass transition and the configurational entropy.", "heat_capacity_j_per_g_k": {"100 K": 0.176, "150 K": 0.27, "200 K": 0.341, "250 K": 0.392, "300 K": 0.428, "400 K": 0.473, "500 K": 0.498, "600 K": 0.513}, "vibrational_entropy_at_300_k_j_per_k_and_mole_of_atoms": 20.2, "zero_point_energy_mev_per_atom": 64.5}, "vibrations": {"method": "Our sums over the same harmonic r²SCAN+rVV10 modes and Allen–Feldman diffusivities of our DFT code, with the cells pooled. A participation ratio is 1 where all atoms share a mode's energy equally.", "known_error": "They weren't checked against measurements. In four cells of various glasses, VASP's wavenumbers agreed within about 5 cm⁻¹ (root mean square). So small a cell describes the lowest band poorly, and overstates a localised mode's participation ratio.", "columns": ["per cent of the modes", "their mean diffusivity in mm²/s", "per cent of the conductivity at 300 K", "their mean participation ratio at Γ", "per cent of the infrared intensity at Γ, by the Born charges of every cell"], "by_wavenumber_per_cm": {"0 to 50": [1.4, 1.044, 4.8, 0.16, 0.2], "50 to 100": [6.4, 0.599, 12.9, 0.27, 1.3], "100 to 150": [10.2, 0.488, 16.5, 0.28, 2.3], "150 to 200": [9.7, 0.459, 14.4, 0.34, 4.2], "200 to 250": [8.8, 0.384, 10.6, 0.4, 8.2], "250 to 300": [9.1, 0.302, 8.1, 0.42, 15.0], "300 to 350": [8.8, 0.286, 7.0, 0.39, 16.3], "350 to 400": [8.5, 0.3, 6.7, 0.35, 15.3], "400 to 450": [8.1, 0.293, 5.8, 0.35, 10.4], "450 to 500": [6.9, 0.281, 4.4, 0.34, 8.1], "500 to 550": [5.5, 0.282, 3.2, 0.32, 4.5], "550 to 600": [5.1, 0.272, 2.6, 0.29, 3.0], "600 to 650": [3.7, 0.24, 1.5, 0.23, 2.6], "650 to 700": [2.5, 0.163, 0.6, 0.13, 2.2], "700 to 750": [2.4, 0.121, 0.4, 0.1, 2.6], "750 to 800": [1.6, 0.12, 0.2, 0.07, 1.9], "800 to 850": [1.0, 0.077, 0.1, 0.05, 1.5], "850 to 900": [0.3, 0.046, 0.0, 0.04, 0.4], "900 to 950": [0.1, 0.038, 0.0, 0.04, 0.1]}}, "dielectric_response": {"method": "Perturbation theory in r²SCAN+rVV10 by our DFT code, on a shifted 2×2×2 mesh, with the ions' part from the harmonic modes at Γ. One soft mode can dominate that part in a cell, so these are medians over every cell.", "known_error": "These weren't themselves checked against measurements. In 356 oxide cells both constants were a median 2% above those of a method in VASP, whose static constant erred by about 25% against measured oxides. That one was 1.6 to 1.8 times too high for five of nine films with much La or Zr, and only 0.4 to 0.6 of the four highest measured constants, those of Nb₂O₅, SrTa₂O₆, LaLuO₃ and a bismuth borate.", "electronic_dielectric_constant": 3.84, "static_dielectric_constant": 18.1, "mean_born_charges_e": {"Al": 2.76, "Hf": 4.67, "O": -2.35, "Y": 3.72}}, "notes_on_the_results": {"remarks": ["1 of the 6 melts showed Bragg peaks at first, and ended amorphous only when cooled again, faster."]}, "run_times": ["r²SCAN+rVV10 relaxation, perturbation theory with a field and Allen–Feldman sums in our DFT code, 6 runs (100 atoms): 556 to 637 s each on 16 vCPUs (AMD EPYC)."]}